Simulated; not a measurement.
{"formula": "Ca2MgAsP", "space_group": "Cmc2_1", "property": "relaxed structure and formation energy", "method": {"name": "r²SCAN", "program": "dft", "known_error": "On compounds other than oxides and halides in our tests, it missed measured formation enthalpies by 0.06 eV per atom and volumes by 1.6% on average. Its competing phases and elements may have used any of our builds. Put on one zero, their energies agreed within 0.13 meV per atom in nine of ten, but about one magnetic run in fifty ended in another state."}, "notes": ["A learned potential took the relaxation's first steps, and DFT finished it. No distortion of lower symmetry was looked for, except any that an order of spins or orbitals brings, so the crystal may be unstable against one.", "The hull is built from a list of measured and predicted phases of these elements, in the same method. Most of those were relaxed by a learned potential and then loosely by DFT, which in a few left the potential's cell as it was.", "A label such as Ca1 counts that element's sites, in the structure's order.", "Our list of phases has no other structure of this formula, so none was compared.", "The gap in r²SCAN is typically 20 to 30% too narrow, by our tests."], "structure": {"cell": {"a": 4.219, "b": 15.943, "c": 7.286}, "sites": [["Ca", "4a", 0, 0.0388, 0], ["Ca", "4a", 0, 0.2051, 0.35], ["Mg", "4a", 0, 0.4016, 0.1576], ["As", "4a", 0, 0.4375, 0.7951], ["P", "4a", 0, 0.1755, 0.7465]], "relaxed_in": "r²SCAN", "before_relaxation": {"source": "a calculated one from the Open Quantum Materials Database", "space_group": "Cmc2_1", "cell": {"a": 4.229, "b": 15.994, "c": 7.308}, "sites": [["Ca", "4a", 0, 0.0387, 0], ["Ca", "4a", 0, 0.2053, 0.3532], ["Mg", "4a", 0, 0.401, 0.1593], ["As", "4a", 0, 0.4368, 0.7949], ["P", "4a", 0, 0.1764, 0.7492]]}}, "values": {"formation_energy_eV_per_atom": -1.262, "energy_above_hull_meV_per_atom": 0, "cohesive_energy_eV_per_atom": 3.69, "band_gap_eV": 1.7, "gap_is_direct": false, "least_direct_gap_eV": 1.89, "density_g_per_cm3": 2.85, "volume_Å3_per_atom": 24.5, "magnetic_order": "none", "dimensions_of_bonding": 3, "is_polar": true, "nearest_neighbours_Å": {"Mg–P": 2.53, "Mg–As": 2.7, "Ca–P": 2.86}, "neighbours": {"Ca1": "1 P at 2.86 Å and 4 As (2 at 3.04 and 2 at 3.05 Å) [CaPAs₄ square pyramid]", "Ca2": "3 P (1 at 2.93 and 2 at 2.94 Å) and 2 As at 3.13 Å [CaP₃As₂ square pyramid]", "Mg": "2 P at 2.53 Å and 2 As at 2.70 and 2.75 Å [MgP₂As₂ tetrahedron, angles 99 to 113°]", "As": "2 Mg at 2.70 and 2.75 Å (124° apart) and 6 Ca (2 at 3.04, 2 at 3.05 and 2 at 3.13 Å)", "P": "2 Mg at 2.53 Å (113° apart) and 4 Ca (1 at 2.86, 1 at 2.93 and 2 at 2.94 Å)"}, "shortest_distances_of_other_pairs_Å": {"Ca–Mg": 3.25, "Ca–Ca": 3.68}, "lowest_mixture_of_other_formulas": [{"formula": "Ca3As2", "space_group": "Pnma", "share_of_atoms": 0.5, "formation_energy_eV_per_atom": -1.376, "structure_is_from": "our own calculations"}, {"formula": "CaMg2P2", "space_group": "P-3m1", "share_of_atoms": 0.5, "formation_energy_eV_per_atom": -1.145, "structure_is_by_analogy": true}], "energy_above_that_mixture_meV_per_atom": -1}, "notes_on_the_results": {"notes": ["Through its 4 As and 1 P, Ca1 shares edges with 6 Ca and 4 Mg, and corners with 11 Ca (Ca–P/As–Ca 109 to 142°) and 2 Mg. Through its 2 As and 3 P, Ca2 shares edges with 4 Ca and 3 Mg, and corners with 11 Ca (Ca–P/As–Ca 99 to 142°) and 4 Mg. Through its 2 As and 2 P, Mg shares edges with 7 Ca, and corners with 6 Ca and 4 Mg (Mg–P/As–Mg 113 to 124°).", "The formation energy is relative to fcc Ca, hcp Mg, black As (not its usual form) and black P (measured enthalpies usually start from red P or else from white P, which lies higher).", "The relaxed crystal is itself among the listed phases, one from OQMD.", "No moments survive from a start with parallel spins.", "The band gap is indirect, from Γ to the zone-boundary point k = (0, 1, 0). The least direct gap lies at the zone-boundary point k = (0, 1, 0). Here k is in the reciprocal axes of the conventional cell."]}, "run_times": {"relaxation_and_ground_state": ["The learned potential PET-MAD, first guess at the structure, which DFT may not use (10 atoms): 12 s on 4 vCPUs (Intel Xeon).", "r²SCAN single point, 2 runs (10 atoms): 22 s (162 k-points) and 27 s (48 k-points, spin-polarised) on 4 vCPUs (AMD EPYC).", "r²SCAN relaxation (10 atoms, 48 k-points, 5 steps): 27 s on 4 vCPUs (AMD EPYC).", "r²SCAN single point with band energies, 4 runs (10 atoms, 48 k-points): from 13 s (bands at 5 k-points) to 32 s (bands at 67 k-points) on 4 vCPUs (AMD EPYC), summing to 78 s.", "Together these used 11 vCPU-minutes."]}}